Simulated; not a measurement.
{"formula": "Ba2CaSnSe4", "space_group": "P2/m", "property": "electronic permittivity and Born charges", "method": {"name": "HSE06 perturbation theory, with the ions held, on the structure from r²SCAN+rVV10", "program": "dft", "known_error": "In our tests of HSE06 on 19 crystals without moments, the electronic permittivity was typically 2% from the measured one, and at worst 35% too low."}, "notes": ["The indices and the reflectance, at normal incidence, hold well below the gap and above the vibrations, and the polarisability is by Clausius and Mossotti's relation. A single permittivity is a mean over directions, and the single index and the reflectance follow from the mean electronic permittivity. The principal indices are listed lowest first, and the birefringence is their spread.", "Tensors have x along a and y in the plane of a and b, and a Born tensor is that of the atom at its site's listed position, with a row for each direction of the field. An element's sites are numbered in the structure's order.", "The structure's stability wasn't tested in HSE06.", "The values leave out spin–orbit coupling.", "The remaining notes are on the crystal's structure and ground state.", "The gap in r²SCAN+rVV10 is typically 20 to 30% too narrow, by our tests."], "values": {"electronic_permittivity": 6.45, "refractive_index": 2.54, "principal_refractive_indices": [2.486, 2.547, 2.588], "birefringence": 0.102, "reflectance_below_the_gap": 0.189, "electronic_polarisability_Å3_per_formula_unit": 38.4, "electronic_permittivity_tensor": [[6.24, 0, -0.12], [0, 6.7, 0], [-0.12, 0, 6.43]], "born_charges_e": [{"site": "Ba1", "mean": 2.76, "tensor": [[3.09, 0, 0.19], [0, 2.32, 0], [0.2, 0, 2.88]]}, {"site": "Ba2", "mean": 2.5, "tensor": [[3.01, 0, 0.29], [0, 2.42, 0], [0.2, 0, 2.06]]}, {"site": "Ca", "mean": 2.26, "tensor": [[1.67, 0, -0.22], [0, 2.34, 0], [-0.16, 0, 2.78]]}, {"site": "Sn", "mean": 3.83, "tensor": [[3.23, 0, -0.47], [0, 4.62, 0], [-0.45, 0, 3.65]]}, {"site": "Se1", "mean": -2.69, "tensor": [[-2.99, 0, 0.52], [0, -2.33, 0], [0.55, 0, -2.76]]}, {"site": "Se2", "mean": -2.98, "tensor": [[-2.51, 0, -0.42], [0, -3.52, 0], [-0.44, 0, -2.92]]}]}, "structure": {"cell": {"a": 7.681, "b": 4.445, "c": 7.739, "beta": 109.38}, "sites": [["Ba", "1a", 0, 0, 0], ["Ba", "1f", 0, 0.5, 0.5], ["Ca", "1e", 0.5, 0.5, 0], ["Sn", "1g", 0.5, 0, 0.5], ["Se", "2m", 0.2748, 0, 0.7617], ["Se", "2n", 0.2724, 0.5, 0.2532]], "relaxed_in": "r²SCAN+rVV10", "starting_structure": "a calculated one from the Alexandria database"}, "ground_state": {"method": "r²SCAN+rVV10", "program": "dft", "energy_above_hull_meV_per_atom": 75, "magnetic_order": "none"}, "run_times": {"this_property": ["HSE06 single point (8 atoms, 16 k-points): 24 s on 16 vCPUs (Intel Xeon).", "HSE06 DFPT permittivity and Born charges with their ground state (8 atoms, 16 k-points, further k-points of its own for the field's response): 4.5 min on 16 vCPUs (AMD EPYC).", "Together these used 78 vCPU-minutes."]}}